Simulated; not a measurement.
{"formula": "Ba2CoTeO6", "space_group": "C2/m", "property": "effective masses", "method": {"name": "r²SCAN+U without spin–orbit coupling or phonons, as the bare bands' conductivity masses, averaged over each edge's carriers at 300 K", "program": "The DFT code and BoltzTraP2 26.3.1"}, "notes": ["A carrier's mass is the harmonic mean over directions.", "The distance to the next band is the least at one k-point, among the states within 0.1 eV of the edge.", "The moments are held in their order, which a real crystal may have lost at 300 K. Another order, even of nearly the same energy, can halve or double a heavy mass.", "Values are capped at 50 mₑ. A heavier mass is only rough, and the interpolation's noise can make it far too light.", "These masses can depend strongly on the U, and with the same U two codes differed by a quarter in one of our tests. Real carriers in such a crystal may hop as small polarons, which are left out.", "The remaining notes are on the crystal's structure and ground state.", "In our tests on oxides, the gap in r²SCAN with a U missed measured ones by 0.5 eV on average, and was about as often too wide as too narrow.", "r²SCAN+U can choose the wrong magnetic order, or give one to a crystal that really has none.", "With a U, an order of the d orbitals can distort a crystal far more than it really does."], "caution": "Some of these results are doubtful; see the notes after them.", "structure": {"cell": {"a": 10.09, "b": 5.801, "c": 14.312, "beta": 90.14}, "sites": [["Ba", "4i", 0.0008, 0, 0.7508], ["Ba", "4i", 0.3303, 0, 0.3998], ["Ba", "4i", 0.3334, 0, 0.0887], ["Co", "2a", 0, 0, 0], ["Co", "4i", 0.3359, 0, 0.6487], ["Te", "2c", 0, 0, 0.5], ["Te", "4i", 0.3334, 0, 0.8403], ["O", "4i", 0.1601, 0, 0.5738], ["O", "4i", 0.1739, 0, 0.9141], ["O", "4i", 0.4857, 0, 0.7577], ["O", "8j", 0.073, 0.2343, 0.4195], ["O", "8j", 0.0884, 0.2611, 0.084], ["O", "8j", 0.2416, 0.2716, 0.2445]], "relaxed_in": "r²SCAN+U (U = 2.3 eV on Co)", "starting_structure": "a calculated one from the Open Quantum Materials Database"}, "values": {"electron_mass_mₑ": 0.47, "electron_masses_by_direction_mₑ": {"at 4° from the normal to the ab plane": 0.61, "across that direction": 0.42}, "electron_density_of_states_mass_mₑ": 0.46, "effective_density_of_conduction_states_at_300_K_per_cm3": 7.7e+18, "distance_to_the_next_conduction_band_of_its_spin_eV": 0.43, "hole_mass_mₑ": 9.1, "hole_masses_by_direction_mₑ": {"along b": 4.5, "along a": 11, "along c": "over 50"}, "hole_density_of_states_mass_mₑ": 7.6, "effective_density_of_valence_states_at_300_K_per_cm3": 5.2e+20, "distance_to_the_next_valence_band_of_its_spin_eV": 0.0}, "ground_state": {"method": "r²SCAN+U", "program": "dft", "energy_above_hull_meV_per_atom": 0, "magnetic_order": "antiferromagnetic"}, "notes_on_the_results": {"notes": ["Holes: 4.52 mₑ along b, 10.8 along a and 71 along c, with a harmonic mean of 9.15. Their density-of-states mass, with all bands and valleys, is 7.55 mₑ. At the edge's own wavevector, the next band of its spin lies 0.13 eV lower. Among the states within 0.1 eV of the edge, that vertical distance falls to zero.", "The magnetic cell is twice as large as the crystal's primitive cell. That folds the bands, so the next band can be the same one, brought from another wavevector.", "The remaining notes are on the crystal's structure and ground state.", "The crystal's relaxation began in space group P-3m1 with 30 atoms in the primitive cell, and didn't keep that symmetry."], "on_the_method": {"known_error": "We have no test on magnets or on bands as narrow as its holes', whose masses depend strongly on the functional and the U, and whose real carriers often hop as small polarons."}}, "run_times": {"this_property": ["r²SCAN+U single point with band energies, 8 runs (60 atoms, 60 k-points, spin-polarised): from 80 s (bands at 21 k-points) to 5.9 min (bands at 160 k-points) on 16 vCPUs (AMD EPYC), summing to 32 min.", "BoltzTraP2, band interpolation and Boltzmann transport (60 atoms, 18 bands, 359 irreducible k-points): 9 s on 4 vCPUs (AMD EPYC).", "Together these used 8.7 vCPU-hours."]}}